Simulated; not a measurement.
{"formula": "Mn3Ir", "space_group": "Pmmn", "property": "Bader charges", "method": {"name": "r²SCAN, with Bader's analysis of the density", "program": "our DFT code", "known_error": "In our tests on over 100 crystals, our DFT code's and VASP's mean charges of an element differed by 0.01 e in the median, and by about 0.3 e at most, in perchlorates, where our DFT code's match a calculation with all the electrons."}, "notes": ["Sites are numbered by element in the order of the structure's list, and are given only where an element's atoms differ by 0.05 e or more.", "A Bader charge is not an oxidation state: in a salt it's usually smaller, and in an alloy it also counts how the atoms share the space.", "Our own script averages the atoms' charges, and gives any maximum of the density on a bond between two like atoms of a non-metal or metalloid to those atoms.", "Electrons between the atoms, as in an electride, count as an atom's unless the density has a maximum there.", "The values leave out spin–orbit coupling.", "The remaining notes are on the crystal's structure and ground state.", "r²SCAN can give a metal moments that are too large, or that the real one lacks, and can choose the wrong order.", "r²SCAN's large moments on Mn made several metals' volumes over 5% too large in our tests."], "caution": "The crystal's structure or ground state is in some doubt; see the notes after the results.", "structure": {"origin_choice": 2, "cell": {"a": 4.406, "b": 5.495, "c": 4.686}, "sites": [["Mn", "2a", 0.25, 0.25, 0.1562], ["Mn", "4e", 0.25, 0.5022, 0.6808], ["Ir", "2b", 0.25, 0.75, 0.1906]], "relaxed_in": "r²SCAN", "starting_structure": "a calculated one from the Alexandria database"}, "values": {"mean_charges_e": {"Mn": 0.56, "Ir": -1.67}, "charges_of_unlike_sites_e": {"Mn1": 0.51, "Mn2": 0.58}, "mean_basin_volumes_Å3": {"Mn": 11.7, "Ir": 21.7}}, "ground_state": {"method": "r²SCAN", "program": "our DFT code", "energy_above_hull_meV_per_atom": 21, "magnetic_order": "ferrimagnetic"}, "notes_on_the_results": {"notes": ["The remaining notes are on the crystal's structure and ground state.", "The crystal lies 21 meV per atom above another structure of this formula, one built by analogy with a form of Re₃Ir, in space group Pm-3m.", "A non-collinear magnetic order, of which none was calculated, is likely to be lower."]}, "run_times": {"this_property": ["Our DFT code, r²SCAN single point with Bader charges (8 atoms, 784 k-points, spin-polarised): 40 s on 16 vCPUs (AMD EPYC)."]}}